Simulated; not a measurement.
{"material": "amorphous Zr₀.₈La₀.₂O₁.₃₈N₀.₃₅ on GaN", "family": "amorphous insulators on GaN and silicon carbide", "design": {"channel": "GaN", "host": "Zr", "guest": "La", "share": 0.2, "nitrogen": 0.2}, "what": "one cell of amorphous Zr₀.₈La₀.₂O₁.₃₈N₀.₃₅", "formula": "La7Zr29N13O49", "method": "Quenched from the melt with the learned potential PET-MAD, which also gave the vibrations, and relaxed with its cell in r²SCAN (our DFT code). The gap with vibrations is from one snapshot, so its difference from the gap at rest is noisy. A gap is at Γ. It passes over one filled level for every 20 anions, and up to as many empty ones that are spread over fewer than ten atoms. The optical permittivity is from r²SCAN in VASP.", "check_against_measurements": {"summary": "Barriers for holes were compared with 18 photoemission values from three groups, mostly of simple oxides on GaN. A change of insulator within one group's values was 0.63 eV off, against 1.03 eV for predicting no change, but among the metal oxides alone it was hardly better than predicting no change. Barriers for electrons failed the same check (1.6 eV off, no better than no change), and oxynitrides, the interface's own dipole and the other properties are unchecked.", "properties": {"barrier for holes": {"bar": "missed, with an error in a change of 0.63 eV, where 0.5 was allowed and predicting no change gives 1.03", "least_change_taken_as_resolved": "0.65 eV"}}, "failed": {"barrier for electrons": "an error in a change of 1.63 eV, against a bar of 0.50 and 1.60 for predicting no change"}}, "known_limit": "Against 12 measured cases on GaN and SiC, ten of this method's conduction edges were within about 0.8 eV, as often high as low. MgO's was about 3 eV too low, and that of an oxide of Al and Ti 1.5 eV too high. So a change in the barrier for electrons between insulators was no better than predicting none.", "caveats": ["By our own rule, a cell is partly crystallised if its cations' strongest Bragg peak is over half a perfect crystal's. Glassy ones have 0.15 to 0.4 of it, and some lie between.", "The hybrid's gaps of these glasses can miss those of real films by about 2 eV either way. Silica's is 9.9 eV against a measured 8.9 (Afanas'ev and Stesmans, 2000), and MgO's barriers on GaN are 2.3 eV for holes and 0.1 for electrons, against a measured 1.2 and 2.8 (Supardan and colleagues, 2019)."], "quench_ps": 13.8, "partly_crystallised": false, "density_g_cm3": 5.516, "optical_permittivity_zz": 5.104, "gap_ev": {"r2scan": 3.199, "hse06": 4.029, "dielectric_dependent_pbe0": 4.349, "dielectric_dependent_pbe0_with_vibrations": 4.106}, "cations": {"La": {"anions_around": 6.857, "median_bond_angstrom": 2.539}, "Zr": {"anions_around": 6.172, "median_bond_angstrom": 2.137}}, "largest_force_left_ev_angstrom": 0.052, "structure_from_learned_potential": {"lattice_angstrom": [[11.136, 0.0, 0.0], [0.0, 11.136, 0.0], [0.0, 0.0, 11.136]], "sites_fractional": [["O", 0.766, 0.2618, 0.0013], ["Zr", 0.2171, 0.0334, 0.5332], ["N", 0.4769, 0.9665, 0.839], ["O", 0.7355, 0.3285, 0.5185], ["Zr", 0.2037, 0.7108, 0.5409], ["Zr", 0.0777, 0.9358, 0.3047], ["N", 0.7613, 0.9934, 0.0023], ["Zr", 0.3807, 0.0974, 0.939], ["O", 0.5169, 0.7859, 0.3414], ["O", 0.9797, 0.8673, 0.7461], ["Zr", 0.9856, 0.4396, 0.2129], ["O", 0.3709, 0.3736, 0.1487], ["O", 0.9959, 0.8932, 0.98], ["O", 0.8405, 0.3076, 0.757], ["N", 0.1932, 0.9073, 0.1675], ["Zr", 0.5982, 0.0169, 0.1349], ["Zr", 0.9067, 0.0062, 0.8524], ["Zr", 0.633, 0.925, 0.4234], ["N", 0.1396, 0.5249, 0.164], ["Zr", 0.4139, 0.8767, 0.6791], ["O", 0.2402, 0.062, 0.3557], ["O", 0.5603, 0.8357, 0.0456], ["Zr", 0.8878, 0.3852, 0.9341], ["La", 0.3823, 0.5175, 0.2921], ["N", 0.0158, 0.3637, 0.5807], ["O", 0.3355, 0.2312, 0.8385], ["O", 0.5698, 0.8463, 0.5793], ["O", 0.1867, 0.1942, 0.6034], ["O", 0.858, 0.4977, 0.0789], ["Zr", 0.3426, 0.5691, 0.75], ["Zr", 0.6793, 0.4218, 0.6984], ["N", 0.3806, 0.7005, 0.5954], ["La", 0.924, 0.2244, 0.4412], ["N", 0.3489, 0.724, 0.1733], ["N", 0.973, 0.0439, 0.1891], ["N", 0.5143, 0.5026, 0.6849], ["O", 0.6013, 0.2496, 0.7148], ["O", 0.0543, 0.3816, 0.8482], ["O", 0.2462, 0.1656, 0.0687], ["Zr", 0.7439, 0.6168, 0.952], ["Zr", 0.1542, 0.7044, 0.1484], ["Zr", 0.3646, 0.822, 0.0051], ["La", 0.9614, 0.5563, 0.6666], ["O", 0.91, 0.5178, 0.3721], ["O", 0.1874, 0.7247, 0.977], ["N", 0.7514, 0.9813, 0.742], ["Zr", 0.618, 0.7207, 0.1909], ["O", 0.5968, 0.5845, 0.0754], ["Zr", 0.8685, 0.8873, 0.1181], ["Zr", 0.8438, 0.189, 0.141], ["O", 0.6733, 0.7301, 0.8319], ["O", 0.0266, 0.9992, 0.4766], ["O", 0.3549, 0.7587, 0.8266], ["O", 0.6977, 0.1314, 0.2231], ["O", 0.5144, 0.1628, 0.0483], ["O", 0.0813, 0.3226, 0.3397], ["O", 0.7093, 0.8904, 0.2433], ["Zr", 0.8979, 0.9238, 0.5884], ["La", 0.5667, 0.3741, 0.0402], ["O", 0.9974, 0.7379, 0.5249], ["O", 0.7464, 0.0574, 0.5019], ["O", 0.9926, 0.3053, 0.0807], ["La", 0.4046, 0.2737, 0.6449], ["O", 0.8375, 0.317, 0.2747], ["O", 0.3907, 0.0361, 0.5801], ["O", 0.7395, 0.5681, 0.5973], ["O", 0.0309, 0.1274, 0.9005], ["La", 0.2148, 0.3822, 0.9992], ["Zr", 0.7456, 0.15, 0.6633], ["O", 0.339, 0.3272, 0.42], ["O", 0.5931, 0.3877, 0.2517], ["O", 0.7219, 0.633, 0.3147], ["O", 0.2276, 0.8456, 0.4126], ["O", 0.7807, 0.734, 0.0854], ["Zr", 0.8875, 0.6959, 0.3795], ["N", 0.9878, 0.7785, 0.2487], ["Zr", 0.0402, 0.25, 0.7208], ["N", 0.9326, 0.1047, 0.6679], ["Zr", 0.1459, 0.8033, 0.8156], ["O", 0.6906, 0.4526, 0.8819], ["O", 0.2672, 0.4303, 0.6508], ["O", 0.2417, 0.958, 0.9239], ["O", 0.3594, 0.4943, 0.909], ["O", 0.4064, 0.9763, 0.116], ["Zr", 0.175, 0.3899, 0.4861], ["Zr", 0.6447, 0.9, 0.8734], ["Zr", 0.3586, 0.8846, 0.2804], ["Zr", 0.5601, 0.6397, 0.5665], ["O", 0.2188, 0.8893, 0.6568], ["La", 0.3709, 0.1966, 0.2564], ["O", 0.7882, 0.8283, 0.4695], ["O", 0.8905, 0.5662, 0.8548], ["O", 0.2033, 0.5627, 0.4325], ["O", 0.5045, 0.0167, 0.3178], ["Zr", 0.1196, 0.0386, 0.0492], ["O", 0.5439, 0.5287, 0.4308], ["Zr", 0.707, 0.4451, 0.3701], ["N", 0.1535, 0.6544, 0.7155]]}, "structure_after_r2scan": {"lattice_angstrom": [[11.083, 0.138, -0.055], [0.138, 11.241, -0.008], [-0.055, -0.008, 11.079]], "sites_fractional": [["O", 0.7611, 0.2642, 0.0003], ["Zr", 0.216, 0.0299, 0.5323], ["N", 0.4755, 0.9706, 0.8391], ["O", 0.7379, 0.3282, 0.5141], ["Zr", 0.2065, 0.7109, 0.5429], ["Zr", 0.0762, 0.9324, 0.3026], ["N", 0.757, 0.9977, 0.0069], ["Zr", 0.3758, 0.0955, 0.9414], ["O", 0.5189, 0.7893, 0.3411], ["O", 0.9793, 0.8679, 0.7441], ["Zr", 0.9844, 0.4383, 0.2104], ["O", 0.3682, 0.3735, 0.1526], ["O", 0.9944, 0.8959, 0.979], ["O", 0.842, 0.3076, 0.756], ["N", 0.1934, 0.9024, 0.1668], ["Zr", 0.5977, 0.02, 0.1365], ["Zr", 0.9062, 0.0063, 0.8489], ["Zr", 0.6328, 0.9234, 0.4238], ["N", 0.1367, 0.523, 0.1589], ["Zr", 0.4144, 0.8759, 0.6821], ["O", 0.2408, 0.0582, 0.3544], ["O", 0.5594, 0.8386, 0.0449], ["Zr", 0.8837, 0.3841, 0.9344], ["La", 0.3899, 0.5162, 0.2977], ["N", 0.018, 0.3627, 0.5816], ["O", 0.3238, 0.2274, 0.8394], ["O", 0.5699, 0.8468, 0.581], ["O", 0.1847, 0.191, 0.6011], ["O", 0.8564, 0.4985, 0.0783], ["Zr", 0.3491, 0.5667, 0.7526], ["Zr", 0.6836, 0.4196, 0.6939], ["N", 0.3835, 0.7006, 0.597], ["La", 0.9289, 0.224, 0.4399], ["N", 0.354, 0.7218, 0.176], ["N", 0.9718, 0.0425, 0.1882], ["N", 0.5205, 0.5088, 0.6874], ["O", 0.602, 0.2531, 0.7081], ["O", 0.0525, 0.3811, 0.8479], ["O", 0.2405, 0.165, 0.0711], ["Zr", 0.739, 0.6178, 0.947], ["Zr", 0.1571, 0.6992, 0.1509], ["Zr", 0.3618, 0.822, 0.0113], ["La", 0.9683, 0.5533, 0.6706], ["O", 0.9121, 0.5166, 0.3718], ["O", 0.1878, 0.7249, 0.9793], ["N", 0.7479, 0.9876, 0.7457], ["Zr", 0.617, 0.7228, 0.1878], ["O", 0.5955, 0.5897, 0.0693], ["Zr", 0.8661, 0.8859, 0.1161], ["Zr", 0.8398, 0.1874, 0.1388], ["O", 0.6671, 0.7334, 0.8257], ["O", 0.0252, 0.9993, 0.4748], ["O", 0.3569, 0.7584, 0.8311], ["O", 0.6962, 0.1337, 0.2246], ["O", 0.5073, 0.1651, 0.0504], ["O", 0.0872, 0.322, 0.3389], ["O", 0.709, 0.8902, 0.2426], ["Zr", 0.8999, 0.9207, 0.583], ["La", 0.558, 0.3803, 0.0345], ["O", 0.9991, 0.7427, 0.5243], ["O", 0.7491, 0.0515, 0.501], ["O", 0.99, 0.3037, 0.0807], ["La", 0.4014, 0.2657, 0.6477], ["O", 0.8382, 0.3174, 0.2735], ["O", 0.3895, 0.0335, 0.5818], ["O", 0.7458, 0.5646, 0.5953], ["O", 0.0244, 0.1292, 0.9037], ["La", 0.2139, 0.3796, 0.9982], ["Zr", 0.746, 0.1487, 0.6591], ["O", 0.3435, 0.3241, 0.4267], ["O", 0.5945, 0.402, 0.2467], ["O", 0.7248, 0.6354, 0.3096], ["O", 0.2297, 0.8462, 0.4148], ["O", 0.7807, 0.7369, 0.0764], ["Zr", 0.89, 0.6942, 0.3788], ["N", 0.9887, 0.7774, 0.2483], ["Zr", 0.0402, 0.2473, 0.723], ["N", 0.9338, 0.1043, 0.6684], ["Zr", 0.1473, 0.803, 0.8174], ["O", 0.6904, 0.4529, 0.8799], ["O", 0.2717, 0.4308, 0.6538], ["O", 0.2393, 0.958, 0.9255], ["O", 0.3687, 0.4833, 0.9098], ["O", 0.4048, 0.977, 0.118], ["Zr", 0.1762, 0.3899, 0.4861], ["Zr", 0.6433, 0.9021, 0.8745], ["Zr", 0.3592, 0.8878, 0.284], ["Zr", 0.5668, 0.6439, 0.5713], ["O", 0.2196, 0.8882, 0.6586], ["La", 0.3652, 0.1968, 0.2575], ["O", 0.7871, 0.8232, 0.4708], ["O", 0.8869, 0.5637, 0.853], ["O", 0.2024, 0.5619, 0.4363], ["O", 0.5035, 0.0193, 0.3201], ["Zr", 0.1152, 0.0387, 0.0499], ["O", 0.5507, 0.5346, 0.433], ["Zr", 0.7119, 0.4491, 0.3685], ["N", 0.1564, 0.6551, 0.7171]]}, "run_times": ["r²SCAN and HSE06 on the channel's crystal in our DFT code (4 atoms): 11 s on 16 vCPUs (Intel Xeon).", "melt, quench and vibrations of the glass with PET-MAD, 6 runs (98 atoms): 1,584 to 4,867 s each on 4 vCPUs (AMD EPYC).", "r²SCAN relaxation of the glass in our DFT code, 6 runs (98 atoms): 214 to 566 s each on 16 vCPUs (Intel Xeon).", "levels of the glass in our DFT code, once with HSE06 and twice with dielectric-dependent PBE0, 6 runs (98 atoms): 334 to 629 s each on 16 vCPUs (Intel Xeon).", "melt and quench of the insulator on the channel with PET-MAD, 10 runs (285 atoms): 766 to 1,573 s each on 16 vCPUs (AMD EPYC, Intel Xeon).", "r²SCAN relaxation of the stack in our DFT code, 10 runs (375 atoms): 398 to 1,068 s each on 16 vCPUs (Intel Xeon)."]}